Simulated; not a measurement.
{"step": "CHCCCH* → CHCCC* + H*", "face": "Mo(110)", "about": "Part of a network of reactions for the thermal atomic layer deposition of Mo on itself. The slab was cut from the crystal at rev-vdW-DF2's lattice (a = 3.149 Å), and is 6.7 Å thick, with its lowest 50% of atoms held. In rev-vdW-DF2's tests of this slab with Cl, CO and an adatom, a finer k-mesh than the energies' moved an energy of adsorption by up to 0.03 eV (1.5%), a wider cell (where the site was the same) by 0.02 eV (0.8%), and more held layers by 0.02 eV (0.9%), where the percentages are of those energies' mean size. ", "method": "Plane-wave PAW DFT in our DFT code. rev-vdW-DF2 made the structures and vibrations, from starts that learned potentials proposed, and r²SCAN+rVV10, optB88-vdW and RPBE are single points on those structures. optB88-vdW is close kin to rev-vdW-DF2, so their agreement shows little, and RPBE has no dispersion, so it binds large fragments too weakly. A star marks what is adsorbed. Each fragment is alone in its cell on a clean face, where a film that grows is crowded and rough. Energies are electronic, with no zero-point energy unless they say so. The slab is Mo64, with its lowest 32 atoms held, in a cell of 1.12 nm² by 22.5 Å, with a dipole correction. Its k-mesh is 2×2 shifted for structures and 3×3 for energies, which are extrapolated from a Gaussian smearing of 0.2 eV. Each energy had a search for lower electronic states. rev-vdW-DF2's also tested for a magnet, and the other methods have spin only where it found one. Wavenumbers are with the slab held still, so by the reduced mass the stretch of a bond to one of its atoms is too low, by up to about half where that atom is much the lighter. Reactants and products are each at their lowest found, and apart, from runs that aren't among those timed here. Free molecules and solids were relaxed in rev-vdW-DF2 too, in cells and meshes of their own, and each method has one cutoff for them and the slab. Atoms count as bonded within 1.22 times the sum of their covalent radii plus 0.1 Å, and hollows of different stacking aren't told apart.", "search": "The learned potential PET-MAD began 18 scans and 40 guesses with the bonds half made, and refined the lowest, which it also tried at 24 other places. Another learned potential climbed from 32 copies of the lowest tops. DFT tried 1 of the lowest paths, and a lower one may exist. Moves between sites and conformers are taken to be faster than the step. One calculator jumped between all these structures, which is the likely cause of any warning on its trajectory's energy.", "known_errors": ["Against 15 barriers of small molecules on Ru, Rh, Ir and NiAl, derived from measurements (three are those of functionals that match molecular beams, one of them RPBE), the mean absolute error was 0.41 eV (46% of the mean size) in rev-vdW-DF2, 0.50 (55%) in r²SCAN+rVV10, 0.35 (39%) in optB88-vdW and 0.16 (18%) in RPBE. On average rev-vdW-DF2 put the 7 from the gas 0.56 eV (77%) too low, the 5 splittings on the surface 0.29 eV (31%) too low and the 3 recombinations 0.28 eV (22%) too high. In rev-vdW-DF2, 29 differences between them of over 0.2 eV (0.87 on average) were 58% off, and 86% had the right sign. So rev-vdW-DF2 missed our pass mark (0.2 eV and 25%, with differences under 50% off and 85% right in sign). RPBE met it. Trends between faces are barely tested. No measured case had a halogen, a precursor or a large ligand, or was on Mo or a silicide.", "A random 162 steps were searched again on PET-MAD alone, about three times as hard and from another seed. In rev-vdW-DF2 its top was over 0.1 eV lower (about 14% of a typical barrier) in 24, and that much higher in 11. Only 10 of the lower ones were converged saddles that lead to the products, and those were at most 0.5 eV lower.", "As a test of the program alone, VASP made r²SCAN+rVV10 single points on the same structures for 1099 steps of smaller fragments without spin. Its barriers differed from our DFT code's by a mean 0.004 eV (0.6% of their mean size), and by at most 0.03."], "outcome": "The top is a saddle that was converged on DFT's forces, with a negative curvature along its mode. DFT relaxations from its two sides gave the structures before and after it. Those could stop at 0.05 eV/Å, so either may be a shelf and no true minimum.", "top_above_the_reactants_eV": {"rev-vdW-DF2": 0.9, "r²SCAN+rVV10": 0.9, "optB88-vdW": 0.95, "RPBE": 0.94, "range": "0.05 eV, 5% of their mean size (0.05 eV without RPBE)"}, "top_above_the_free_molecule_eV": {"rev-vdW-DF2": -4.91, "r²SCAN+rVV10": -5.42, "optB88-vdW": -4.53, "RPBE": -3.62, "range": "1.80 eV, 39% of their mean size (0.89 eV without RPBE)", "signs": "agree"}, "reaction_energy_eV": {"rev-vdW-DF2": -0.17, "r²SCAN+rVV10": -0.25, "optB88-vdW": -0.17, "RPBE": -0.14, "range": "0.11 eV, 60% of their mean size (0.08 eV without RPBE)", "signs": "agree"}, "rates": {"about": "By transition-state theory, at kT/h over the highest in free energy of the top and the two sides, with no tunnelling, diffusion or count of equivalent paths. Where two fragments meet, a constant is per site, and is to be multiplied by both coverages. The adsorbate's atoms vibrate harmonically on a rigid slab, with imaginary modes and those under 50 cm⁻¹ raised to that, which understates the entropy of what is loosely bound.", "°C": [200, 300, 400], "forward": {"rev-vdW-DF2_zero_point_change_to_the_top_eV": -0.15, "rev-vdW-DF2_prefactor_over_the_top_at_300_°C_per_s": "9.4e+12", "log10_rate_constant_per_s": {"rev-vdW-DF2": [4.9, 6.4, 7.4], "r²SCAN+rVV10": [4.9, 6.4, 7.4], "optB88-vdW": [4.4, 5.9, 7.0], "RPBE": [4.5, 6.0, 7.1], "range": [0.5, 0.5, 0.4], "range_without_RPBE": [0.5, 0.5, 0.4]}}, "backward": {"rev-vdW-DF2_zero_point_change_to_the_top_eV": -0.05, "rev-vdW-DF2_prefactor_over_the_top_at_300_°C_per_s": "1.1e+13", "log10_rate_constant_per_s": {"rev-vdW-DF2": [2.1, 4.0, 5.4], "r²SCAN+rVV10": [1.3, 3.4, 4.8], "optB88-vdW": [1.6, 3.6, 5.1], "RPBE": [2.0, 4.0, 5.4], "range": [0.8, 0.6, 0.6], "range_without_RPBE": [0.8, 0.6, 0.6]}}, "from_the_gas": {"about": "Of an ideal gas that is trapped at every collision, and then either leaves or takes this step, on 15 sites a nm².", "collisions_per_site_and_s_at_10_Pa": [11000.0, 10000.0, 9600.0], "log10_chance_per_collision": {"rev-vdW-DF2": [0.0, 0.0, 0.0], "r²SCAN+rVV10": [0.0, 0.0, 0.0], "optB88-vdW": [0.0, 0.0, 0.0], "RPBE": [0.0, 0.0, 0.0], "range": [0.0, 0.0, 0.0], "range_without_RPBE": [0.0, 0.0, 0.0]}}}, "in_rev-vdW-DF2": {"apart": {"CHCCCH*": "C to 3 Mo (×4)", "CHCCC*": "C to 3 Mo (×4)", "H*": "H to 3 Mo"}, "along_the_path": {"before": {"eV_against_the_top_on_the_structures_mesh": -0.92, "parting_C1–H2_Å": 1.1, "bonded": "C to 3 Mo (×4)"}, "top": {"eV_against_the_top_on_the_structures_mesh": 0.0, "parting_C1–H2_Å": 1.47, "bonded": "C to 3 Mo (×4); H to 2 Mo"}, "after": {"eV_against_the_top_on_the_structures_mesh": -1.06, "parting_C1–H2_Å": 2.8, "bonded": "C to 3 Mo (×4); H to 3 Mo"}}, "at_the_top": {"bonds_to_the_slab_Å": {"C1–Mo(s)": [2.11, 2.17, 2.29], "H2–Mo(s)": [1.97, 2.09], "C3–Mo(s)": [2.26, 2.32, 2.45], "C4–Mo(s)": [2.2, 2.23, 2.39], "C5–Mo(s)": [2.19, 2.29, 2.29]}, "own_bonds_Å": {"C1–C3": 1.38, "C3–C4": 1.42, "C4–C5": 1.43, "C5–H6": 1.1}, "bader_charge_e": -2.16, "bader_charges_e": {"C1": -0.65, "H2": -0.11, "C3": -0.39, "C4": -0.48, "C5": -0.59, "H6": 0.07}, "work_function_eV": {"clean": 4.84, "with_it": 4.73}, "d_band_centre_of_the_bonded_atoms_when_clean_eV": -0.21, "largest_move_of_a_slab_atom_Å": 0.16, "wavenumbers_cm-1": "1072i 287 302 314 361 389 443 458 491 520 701 795 834 974 1187 1205 1392 2951", "structure_Å": "C1 0.00 0.00 1.43; H2 1.38 0.51 1.40; C3 -0.97 0.97 1.63; C4 -1.04 2.38 1.55; C5 -2.11 3.33 1.58; H6 -2.61 3.52 2.55; Mo(s) -1.47 -0.86 0.09; Mo(s) 1.31 -0.97 0.10; Mo(s) 0.41 1.75 0.02; Mo(s) -2.55 1.66 0.08; Mo(s) -0.62 4.25 0.11; Mo(s) -3.36 4.29 0.06"}}, "notes": ["No barrier was sought between the gas and its adsorbed state."], "run_times": ["a search for a fragment's poses with the learned potential PET-MAD (70 atoms): 393 s on 16 vCPUs (Intel Xeon).", "a search for a step's saddles with the learned potential PET-MAD (70 atoms): 507 s on 16 vCPUs (Intel Xeon).", "rev-vdW-DF2 search for a saddle and its ends in our DFT code, with the learned potential PET-MAD choosing the steps (70 atoms): 351 s on 16 vCPUs (AMD EPYC).", "rev-vdW-DF2 relaxation of a slab in our DFT code (64 atoms): 29 s on 16 vCPUs (AMD EPYC).", "rev-vdW-DF2 single point on a slab in our DFT code, with a search for lower electronic states, 3 runs (64 to 70 atoms): 19 to 702 s each on 16 vCPUs (AMD EPYC, Intel Xeon).", "r²SCAN+rVV10 single point on a slab in our DFT code, with a search for lower electronic states, 2 runs (64 to 70 atoms): 123 to 171 s each on 16 vCPUs (AMD EPYC).", "optB88-vdW single point on a slab in our DFT code, with a search for lower electronic states, 2 runs (64 to 70 atoms): 37 to 101 s each on 16 vCPUs (AMD EPYC).", "RPBE single point on a slab in our DFT code, with a search for lower electronic states, 2 runs (64 to 70 atoms): 32 to 42 s each on 16 vCPUs (AMD EPYC).", "searches for saddles and their ends with a learned potential, and not DFT (70 atoms): 16 s on one shared H100.", "rev-vdW-DF2 force constants of an adsorbate by finite differences in our DFT code (70 atoms): 1,341 s on 16 vCPUs (Intel Xeon)."]}